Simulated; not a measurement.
{"formula": "Ti2Rh5Sn", "space_group": "Pbam", "property": "relaxed structure and formation energy", "method": {"name": "r²SCAN", "program": "dft", "known_error": "On alloys and other crystals with few anions or none in our tests, it missed measured formation enthalpies by 0.05 eV per atom and volumes by 1.5% on average. Its competing phases and elements may have used any of our builds. Put on one zero, their energies agreed within 0.13 meV per atom in nine of ten, but about one magnetic run in fifty ended in another state."}, "notes": ["A learned potential took the relaxation's first steps, and DFT finished it. No distortion of lower symmetry was looked for, except any that an order of spins or orbitals brings, so the crystal may be unstable against one.", "The values with spin–orbit coupling rest on a further run, with no atom moved. All the others leave it out.", "The hull is built from a list of measured and predicted phases of these elements, in the same method. Most of those were relaxed by a learned potential and then loosely by DFT, which in a few left the potential's cell as it was.", "In our tests the cohesive energies of 22 transition metals missed by 0.4 eV per atom on average, and a compound carries its elements' errors in proportion.", "The states at the Fermi level are averaged over about 0.1 eV.", "A label such as Rh1 counts that element's sites, in the structure's order.", "The formation energy is relative to ω-Ti (lower in r²SCAN than its usual form), fcc Rh and grey Sn.", "Our list of phases has no other structure of this formula, so none was compared.", "r²SCAN puts grey tin, the reference for Sn, about 0.1 eV per atom too far below white tin, the metal (against the real difference in Mehl et al., arXiv:2010.07168). So a metal's formation energy can be about 0.1 eV too high for each Sn atom, as our fit to measured intermetallics also finds, with a wide scatter. That changes its energy above the hull only where elemental Sn is a competing phase."], "structure": {"cell": {"a": 5.464, "b": 10.813, "c": 3.997}, "sites": [["Ti", "4g", 0.183, 0.1427, 0], ["Rh", "2b", 0, 0, 0.5], ["Rh", "4g", 0.2179, 0.3796, 0], ["Rh", "4h", 0.0507, 0.7489, 0.5], ["Sn", "2d", 0, 0.5, 0.5]], "relaxed_in": "r²SCAN", "before_relaxation": {"source": "a calculated one from the Alexandria database", "space_group": "Pbam", "cell": {"a": 5.516, "b": 10.915, "c": 4.019}, "sites": [["Ti", "4g", 0.1832, 0.1425, 0], ["Rh", "2b", 0, 0, 0.5], ["Rh", "4g", 0.2181, 0.3797, 0], ["Rh", "4h", 0.0503, 0.7489, 0.5], ["Sn", "2d", 0, 0.5, 0.5]]}}, "values": {"formation_energy_eV_per_atom": -0.79, "energy_above_hull_meV_per_atom": 0, "cohesive_energy_eV_per_atom": 5.77, "band_gap_eV": 0.0, "states_at_fermi_level_per_eV_per_atom": 0.38, "unenhanced_sommerfeld_coefficient_mJ_per_K2_per_mol_of_atoms": 0.89, "density_g_per_cm3": 10.25, "volume_Å3_per_atom": 14.76, "magnetic_order": "none", "formation_energy_with_spin_orbit_eV_per_atom": -0.787, "band_gap_with_spin_orbit_eV": 0.0, "states_at_fermi_level_with_spin_orbit_per_eV_per_atom": 0.38, "dimensions_of_bonding": 3, "is_polar": false, "nearest_neighbours_Å": {"Ti–Rh": 2.55, "Rh–Sn": 2.67}, "neighbours": {"Ti": "10 Rh at 2.55 to 2.93 Å and 2 Sn at 3.06 Å [cuboctahedron]", "Rh1": "4 Ti at 2.72 Å, 6 Rh (2 at 2.73 and 4 at 2.84 Å) and 2 Sn at 2.73 Å [cuboctahedron]", "Rh2": "4 Ti (2 at 2.55 to 2.57 and 2 at 2.90 to 2.93 Å), 2 Sn at 2.67 Å and 6 Rh (2 at 2.76 and 4 at 2.84 Å) [cuboctahedron]", "Rh3": "4 Ti (2 at 2.65 and 2 at 2.73 Å), 1 Sn at 2.71 Å and 7 Rh (3 at 2.73, 2 at 2.76 and 2 at 2.84 Å) [cuboctahedron]", "Sn": "8 Rh (4 at 2.67, 2 at 2.71 and 2 at 2.73 Å) and 4 Ti at 3.06 Å [cuboctahedron]"}, "shortest_distances_of_other_pairs_Å": {"Ti–Ti": 3.58, "Sn–Sn": 4.0}, "lowest_mixture_of_other_formulas": [{"formula": "TiRh3", "space_group": "Pm-3m", "share_of_atoms": 0.5, "formation_energy_eV_per_atom": -0.671, "structure_is_from": "the Materials Project"}, {"formula": "Rh2TiSn", "space_group": "I4/mmm", "share_of_atoms": 0.5, "formation_energy_eV_per_atom": -0.783, "structure_is_from": "OQMD"}], "energy_above_that_mixture_meV_per_atom": -63}, "notes_on_the_results": {"notes": ["The relaxed crystal is itself among the listed phases, one from Alexandria.", "No lower state came from starting with parallel spins."]}, "run_times": {"relaxation_and_ground_state": ["The learned potential PET-MAD, first guess at the structure, which DFT may not use (16 atoms): 12 s on 4 vCPUs (AMD EPYC).", "r²SCAN single point, 2 runs (16 atoms): 22 s (140 k-points, light settings) and 30 s (48 k-points, spin-polarised) on 4 vCPUs (AMD EPYC).", "r²SCAN single point, 3 runs (16 atoms): from 7 s (140 k-points, spin-polarised, light settings) to 13 s (378 k-points) on 16 vCPUs (AMD EPYC), summing to 31 s.", "r²SCAN relaxation (16 atoms, 180 k-points, 6 steps): 11 s on 16 vCPUs (AMD EPYC).", "r²SCAN single point with band energies (16 atoms, 180 k-points, bands at 183 k-points): 20 s on 16 vCPUs (AMD EPYC).", "r²SCAN single point with density of states (16 atoms, 108 k-points, 864-point k-mesh for the density of states): 14 s on 16 vCPUs (AMD EPYC).", "r²SCAN+SOC single point with density of states (16 atoms, 108 k-points, 864-point k-mesh for the density of states): 64 s on 16 vCPUs (AMD EPYC).", "Together these used 42 vCPU-minutes."]}}